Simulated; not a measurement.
{"formula": "YTiS3", "space_group": "P2_1/c", "property": "orbital make-up of the electronic states", "method": {"name": "r²SCAN, with Löwdin's projections of the states", "program": "our DFT code", "known_error": "In our tests on 61 crystals, our DFT code and VASP agreed within 0.05 eV on a centre and 1 point on a share nine times in ten, but another choice of orbitals often changes a share by 10 to 60% of itself, and typically moves a centre by 0.1 eV, or by 0.3 for an early metal's d and 0.7 for a metal's p."}, "notes": ["Our DFT code projects the states on free atoms' orbitals, made orthogonal by Löwdin's method, and our own script averages over energy, so counts and shares are approximate.", "A shell's centre is the mean energy of the middle 80% of its filled states, over all its element's atoms, and its marks are the means around their 10% and 90% points. Its count includes its share of the bonds, so a formally empty shell has one too.", "Energies are from the Fermi level, and states are counted down to −17 eV. A shell may have gaps between its marks, so its centre is a mean and needn't be a level. Weight in a distant band can pull a mark far out, and the centre too.", "Densities of states are of both spins, and are converged to about 5%, except beside narrow peaks and in dips. Those at the Fermi level are averaged over about 0.1 eV, so beside a steep edge they take in its tail.", "The rest of the states lies in shells that aren't named, such as most elements' outer s, or in no orbital, as between the atoms. Most metals' empty p shells aren't projected on, so their neighbours' counts and shares take in part of that weight.", "The d shell of Y is wide enough to take in part of the neighbours' states, so its weight in the filled states and at the Fermi level can be too high.", "The remaining notes are on the crystal's structure and ground state.", "r²SCAN can give a metal moments that are too large, or that the real one lacks, and can choose the wrong order."], "caution": "The crystal's structure or ground state is in some doubt; see the notes after the results.", "structure": {"cell": {"a": 7.344, "b": 13.02, "c": 10.78, "beta": 132.94}, "sites": [["Y", "4e", 0.0434, 0.1762, 0.4172], ["Y", "4e", 0.45, 0.6716, 0.0737], ["Ti", "4e", 0.2282, 0.0432, 0.855], ["Ti", "4e", 0.2927, 0.5444, 0.6548], ["S", "4e", 0.0708, 0.2093, 0.6949], ["S", "4e", 0.1349, 0.1153, 0.0153], ["S", "4e", 0.2182, 0.016, 0.3428], ["S", "4e", 0.2805, 0.5187, 0.1582], ["S", "4e", 0.3605, 0.6201, 0.4835], ["S", "4e", 0.4341, 0.7109, 0.806]], "relaxed_in": "r²SCAN", "starting_structure": "a calculated one from the Alexandria database"}, "values": {"filled_shells": {"Y 4d": {"electrons_per_atom": 1.8, "centre_eV": null, "lower_mark_eV": null, "upper_mark_eV": -2.2}, "Ti 3d": {"electrons_per_atom": 2.7, "centre_eV": -3.0, "lower_mark_eV": null, "upper_mark_eV": -0.2}, "S 3p": {"electrons_per_atom": 4.7, "centre_eV": -3.88, "lower_mark_eV": -5.7, "upper_mark_eV": -2.0}}, "states_at_the_fermi_level_per_eV_per_atom": 0.04, "mean_states_per_eV_per_atom_in_ranges_from_the_fermi_level": {"−1.5 to 0 eV": 0.19, "−0.3 to 0 eV": 0.39, "0 to 0.3 eV": 0.097, "0 to 1.5 eV": 0.53}, "shares_at_the_fermi_level_percent": {"Ti 3d": 75, "S 3p": 16, "Y 4d": 6, "the rest": 4}, "states_at_the_fermi_level_per_eV_per_atom_of_its_element": {"Y 4d": 0.011, "Ti 3d": 0.15, "S 3p": 0.011}}, "ground_state": {"method": "r²SCAN", "program": "our DFT code", "energy_above_hull_meV_per_atom": 86, "magnetic_order": "antiferromagnetic"}, "notes_on_the_results": {"notes": ["Part of Y 4d lies far down, among the s bands, which pull its lower mark down to −13.3 eV, and can pull its centre too, which comes out at −5.01 eV, so neither is given as a value.", "Part of Ti 3d lies far down, among the s bands, which pull its lower mark down to −7.9 eV, so that isn't given as a value.", "Within 1.5 eV of the Fermi level the density of states, per eV and atom and averaged over about 0.1 eV, is highest (0.87) at +1.10 eV. Within 1.5 eV of the Fermi level it is lowest (0.028) at −0.75 eV.", "The remaining notes are on the crystal's structure and ground state.", "The crystal's relaxation began in space group Pnma with 20 atoms in the primitive cell, and didn't keep that symmetry.", "Against the structure on which the magnetic orders were first compared, the lowest one's relaxation shifts atoms by up to 0.11 Å.", "The ground state's bands, in r²SCAN, touch or overlap only slightly, and that functional can close a real gap."]}, "run_times": {"this_property": ["Our DFT code, r²SCAN single point with density of states (80 atoms, 48 k-points, 180-point k-mesh for the density of states, spin-polarised): 27 min on 16 vCPUs (Intel Xeon)."]}}